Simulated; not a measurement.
{"formula": "TlBiHg2Br4", "space_group": "Cm", "property": "electric field gradients and quadrupole couplings", "method": {"name": "r²SCAN+rVV10", "program": "dft", "known_error": "These runs use's own PAW data, which differ from the ground state's."}, "notes": ["Spin–orbit coupling is left out, which can move the gradients at and beside Tl, Bi and Hg. In our tests it moved some heavy elements' by next to nothing, and Bi's in Bi₂Se₃ by over half.", "The remaining notes are on the crystal's structure and ground state.", "Without spin–orbit coupling, the gap in r²SCAN+rVV10 of a compound of Pb, Bi or Po can be far wider than the real one, as it is in PbTe and Bi₂Te₃.", "With spin–orbit coupling a gap in r²SCAN+rVV10 is usually too narrow, so it needn't be nearer the real one than the gap without."], "caution": "Some of these results are doubtful; see the notes after them.", "structure": {"cell": {"a": 12.622, "b": 5.67, "c": 7.676, "beta": 105.41}, "sites": [["Tl", "2a", 0, 0, 0], ["Bi", "2a", 0.3931, 0, 0.3864], ["Hg", "2a", 0.2052, 0, 0.5674], ["Hg", "2a", 0.7611, 0, 0.7275], ["Br", "2a", 0.2621, 0, 0.0276], ["Br", "2a", 0.5067, 0, 0.7598], ["Br", "2a", 0.5824, 0, 0.2655], ["Br", "2a", 0.9172, 0, 0.3993]], "relaxed_in": "r²SCAN+rVV10", "starting_structure": "a calculated one from the Alexandria database"}, "values": {"sites": {"Tl": {"Vzz_1e21_V_per_m2": -12.2, "asymmetry": 0.39}, "Bi": {"Vzz_1e21_V_per_m2": 34.7, "asymmetry": 0.44, "Vzz_axis": "along b (towards a neighbouring Br)", "isotope": "209Bi", "quadrupole_coupling_size_MHz": 354, "highest_NQR_line_MHz": 58.0}, "Hg1": {"Vzz_1e21_V_per_m2": -10.7, "asymmetry": 0.95, "isotope": "201Hg", "quadrupole_coupling_size_MHz": 99.7, "highest_NQR_line_MHz": 56.8}, "Hg2": {"Vzz_1e21_V_per_m2": -4.07, "asymmetry": 0.71, "isotope": "201Hg", "quadrupole_coupling_size_MHz": 38.0, "highest_NQR_line_MHz": 20.5}, "Br1": {"Vzz_1e21_V_per_m2": 23.3, "asymmetry": 0.17, "isotope": "79Br", "quadrupole_coupling_size_MHz": 174, "highest_NQR_line_MHz": 87.2}, "Br2": {"Vzz_1e21_V_per_m2": 18.3, "asymmetry": 0.35, "isotope": "79Br", "quadrupole_coupling_size_MHz": 137, "highest_NQR_line_MHz": 69.9}, "Br3": {"Vzz_1e21_V_per_m2": 27.1, "asymmetry": 0.18, "isotope": "79Br", "quadrupole_coupling_size_MHz": 202, "highest_NQR_line_MHz": 102}, "Br4": {"Vzz_1e21_V_per_m2": 35.1, "asymmetry": 0.03, "isotope": "79Br", "quadrupole_coupling_size_MHz": 262, "highest_NQR_line_MHz": 131}}}, "ground_state": {"method": "r²SCAN+rVV10", "program": "dft", "energy_above_hull_meV_per_atom": 97, "magnetic_order": "none"}, "notes_on_the_results": {"notes": ["The gradients are for atoms at rest. Vzz is the tensor's principal value of largest size. A coupling is the size of eQVzz/h, for the isotope's tabulated quadrupole moment Q (Stone, IAEA, INDC(NDS)-0833, 2021, and for Bi arXiv:2503.19488). A site's number counts its element's sites in the structure's order.", "By Löwdin's projections in the DFT code, Bi's p orbital along the axis of Vzz holds 0.63 electrons, and the two across it 0.77 each on average. These counts move charge from anions to cations, so they compare only between sites with like neighbours, and to about 0.03 electron. In our tests an imbalance of under 0.2 electron followed the gradient poorly.", "We haven't compared a gradient at Tl, Hg1 and Hg2 with measurement, so the known error doesn't cover it.", "Where the asymmetry is near 1, Vzz's sign and axis say little.", "The remaining notes are on the crystal's structure and ground state.", "The crystal's relaxation moved far from the starting structure."]}, "run_times": {"this_property": ["r²SCAN+rVV10 single point with electric field gradients (8 atoms, 162 k-points): 46 s on 4 vCPUs (Intel Xeon).", "r²SCAN+rVV10 single point (8 atoms, 162 k-points): 65 s on 4 vCPUs (Intel Xeon).", "Together these used 7.4 vCPU-minutes."]}}